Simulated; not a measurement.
{"formula": "Ba2NpHfO6", "space_group": "C2/m", "property": "magnetic ground state among collinear orders", "method": {"name": "r²SCAN", "program": "dft", "known_error": "On compounds of Ce, Yb and the actinides in our tests, it told rightly whether a magnet has a net moment or is an antiferromagnet in 29 of 41, and gave moments to 30 of 43 that have no magnetic order."}, "notes": ["The moments are spins alone, and a site's is that within a sphere whose radius is about 0.4 of its atom's shortest bond.", "The values with spin–orbit coupling rest on a further run, with no atom moved and the spins started along c. All the others leave it out. A small change in an actinide's spin doesn't show that the coupling matters little.", "A partly filled 5f shell has several states in r²SCAN, and a calculation can end in one that is up to 0.1 eV per atom above the lowest, with another gap and another ranking of the magnetic orders.", "The moments on neptunium are the spins alone, without the orbital moment, which opposes the spin and is usually as large or larger. The real moments on neptunium, and their order, may be quite different, or they may vanish.", "r²SCAN puts the filled 5f levels of neptunium too high and the empty ones too low, so the real gap may be much wider than r²SCAN's, as it was by 1.5 to 2 eV in our tests of three dioxides."], "caution": "Some of these results are doubtful; see the notes after them.", "values": {"magnetic_order": "antiferromagnetic", "kind_of_order_is_decided_in_this_method": true, "net_moment_μB_per_formula_unit": 0.0, "site_moments_μB": {"Np": [2.58, -2.58]}, "with_spin_orbit": {"sizes_of_spin_moments_μB": {"Np": 2.45}}, "without_it_on_the_same_k_points": {"sizes_of_spin_moments_μB": {"Np": 2.58}}, "list_of_orders": [{"order": "the ground state's order (spins opposed in 2/5 of the Np–Np pairs at 6.06 Å and all at 6.10 Å)", "energy_meV_per_magnetic_atom": -1.0}, {"order": "spins opposed in 3/5 of the Np–Np pairs at 6.06 Å and none at 6.10 Å", "energy_meV_per_magnetic_atom": -0.9}, {"order": "spins opposed in 4/5 of the Np–Np pairs at 6.06 Å and none at 6.10 Å", "energy_meV_per_magnetic_atom": -0.6}, {"order": "spins opposed in 3/5 of the Np–Np pairs at 6.06 Å and all at 6.10 Å", "energy_meV_per_magnetic_atom": -0.4}, {"order": "parallel spins", "energy_meV_per_magnetic_atom": 0}]}, "structure": {"cell": {"a": 10.491, "b": 6.063, "c": 6.098, "beta": 125.4}, "sites": [["Ba", "4i", 0.2494, 0, 0.7461], ["Np", "2a", 0, 0, 0], ["Hf", "2d", 0, 0.5, 0.5], ["O", "4i", 0.2585, 0, 0.2023], ["O", "8j", 0.0297, 0.2576, 0.2889]], "relaxed_in": "r²SCAN", "starting_structure": "a calculated one from the Open Quantum Materials Database"}, "ground_state": {"method": "r²SCAN", "program": "dft", "energy_above_hull_meV_per_atom": 14}, "notes_on_the_results": {"notes": ["By their coarse meshes of k-points, the list's energies can be several meV off.", "The crystal's relaxation began in space group P-1 with 10 atoms in the primitive cell, and ended within 0.03 Å of the higher symmetry of space group C2/m.", "Spins are opposed in 2/5 of the Np–Np pairs at 6.06 Å and in all at 6.10 Å. The spins form alternating (001) layers, 5.0 Å apart. With its spins parallel, the net moment is 3.00 μB per formula unit, which counts the spin outside the spheres too.", "This is the lowest state found from seven collinear starts. The list's distances and energies, per Np, are from rougher runs with fewer k-points, on the structure relaxed from parallel spins. With the two compared states relaxed and with the full k-points, this state lies 1.0 meV per Np below parallel spins. The list leaves out the state without moments, which lies at +2038."]}}